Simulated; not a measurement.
{"formula": "VNi3", "space_group": "I4/mmm", "property": "an error bar on a formation energy", "method": {"name": "BEEF-vdW's ensemble, starting from the crystal as relaxed in r²SCAN", "program": "VASP 6.6.1", "settings": {"compare": "elements"}, "run_in": "BEEF-vdW", "as_run": ["Energies in BEEF-vdW, by VASP. Each spread is one standard deviation over its ensemble of functionals, with the structures and densities held.", "The crystal was relaxed again in BEEF-vdW, without spin, as its ground state had no moments, and its volume grew by 5.1%."], "by_quantity": ["formation energy: BEEF-vdW, with its ensemble's spread"], "in_general": "The crystal, its elements and competing phases are relaxed in BEEF-vdW, which has an ensemble of variants (Wellendorff et al., 2012). All variants are GGAs with the same dispersion, so their spread misses shared errors. Of our 124 nonmagnetic compounds, 65% had a measured enthalpy within one spread. BEEF-vdW's formation enthalpies averaged 0.18 eV per atom too shallow for insulators, 0.12 for carbides, nitrides and borides, and about right for intermetallics. VASP gives the energies, their parts, forces and stresses, and ASE makes the ensemble's members from the parts. Our own scripts step the structures to their minima, take differences between phases, and work out the members' spread and shares."}, "notes": ["Energies in BEEF-vdW, by VASP. Each spread is one standard deviation over its ensemble of functionals, with the structures and densities held.", "It wasn't set against any competing phase."], "values": {"formation_energy_in_BEEF-vdW_in_eV_per_atom": -0.224, "spread_of_the_formation_energy_over_BEEF-vdW's_ensemble_in_eV_per_atom": 0.034}, "structure": {"cell": {"a": 3.49, "c": 7.131}, "sites": [["V", "2a", 0, 0, 0], ["Ni", "2b", 0, 0, 0.5], ["Ni", "4d", 0, 0.5, 0.25]], "relaxed_in": "r²SCAN", "starting_structure": "a measured one from the Crystallography Open Database"}, "notes_on_the_results": {"notes": ["The crystal was relaxed again in BEEF-vdW, without spin, as its ground state had no moments, and its volume grew by 5.1%.", "Formation energy: −0.224 eV per atom, with a spread of 0.034, from bcc V (space group Im-3m) and ferromagnetic fcc Ni (space group Fm-3m)."], "on_the_method": {"uncertainty_of_the_calculation": {"formation energy": "0.03 eV per atom"}}}, "run_times": {"this_calculation": ["VASP, BEEF-vdW single point (4 atoms, 128 k-points, light settings): 14 s on 16 vCPUs (AMD EPYC).", "The learned potential PET-OMat, finite-difference Hessian to precondition DFT's relaxation, 2 runs (4 atoms): 9 s each on 4 vCPUs (AMD EPYC).", "VASP, BEEF-vdW relaxation, 2 runs (4 atoms): 2.0 min (432 k-points, 4 steps) and 10 min (15×15×15 k-mesh, 3 steps) on 16 vCPUs (AMD EPYC).", "VASP, BEEF-vdW single point with its error ensemble, 3 runs: from 22 s (1 atom, 20×20×20 k-mesh) to 1.8 min (4 atoms, 15×15×15 k-mesh) on 16 vCPUs (AMD EPYC), summing to 2.9 min.", "Together these used 4.1 vCPU-hours."]}}